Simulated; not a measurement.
{"formula": "Zn2NI", "space_group": "Pnma", "property": "relaxed structure and formation energy", "method": {"name": "r²SCAN", "program": "dft", "known_error": "On compounds other than oxides and halides in our tests, it missed measured formation enthalpies by 0.06 eV per atom and volumes by 1.6% on average. Its competing phases and elements may have used any of our builds. Put on one zero, their energies agreed within 0.13 meV per atom in nine of ten, but about one magnetic run in fifty ended in another state."}, "notes": ["A learned potential took the relaxation's first steps, and DFT finished it. No distortion of lower symmetry was looked for, except any that an order of spins or orbitals brings, so the crystal may be unstable against one.", "The values with spin–orbit coupling rest on a further run, with no atom moved. All the others leave it out.", "The hull is built from a list of measured and predicted phases of these elements, in the same method. Most of those were relaxed by a learned potential and then loosely by DFT, which in a few left the potential's cell as it was.", "A label such as Zn1 counts that element's sites, in the structure's order.", "The formation energy is relative to hcp Zn, N₂ molecules and solid I₂.", "The gap in r²SCAN is typically 20 to 30% too narrow, by our tests.", "With spin–orbit coupling a gap in r²SCAN is usually too narrow, so it needn't be nearer the real one than the gap without."], "structure": {"cell": {"a": 6.378, "b": 6.252, "c": 7.952}, "sites": [["Zn", "4a", 0, 0, 0], ["Zn", "4c", 0.1564, 0.25, 0.2992], ["N", "4c", 0.4434, 0.25, 0.3734], ["I", "4c", 0.4174, 0.25, 0.8827]], "relaxed_in": "r²SCAN", "before_relaxation": {"source": "a calculated one from the Materials Project", "space_group": "Pnma", "cell": {"a": 6.382, "b": 6.265, "c": 7.95}, "sites": [["Zn", "4a", 0, 0, 0], ["Zn", "4c", 0.1519, 0.25, 0.3026], ["N", "4c", 0.4414, 0.25, 0.3733], ["I", "4c", 0.4169, 0.25, 0.8813]]}}, "values": {"formation_energy_eV_per_atom": -0.341, "energy_above_hull_meV_per_atom": 0, "cohesive_energy_eV_per_atom": 2.59, "band_gap_eV": 2.31, "gap_is_direct": false, "least_direct_gap_eV": 2.35, "density_g_per_cm3": 5.69, "volume_Å3_per_atom": 19.82, "magnetic_order": "none", "formation_energy_with_spin_orbit_eV_per_atom": -0.335, "band_gap_with_spin_orbit_eV": 2.18, "least_direct_gap_with_spin_orbit_eV": 2.22, "dimensions_of_bonding": 3, "is_polar": false, "nearest_neighbours_Å": {"Zn–N": 1.89, "Zn–I": 2.95}, "neighbours": {"Zn1": "2 N at 1.89 Å (180° apart), 6 Zn (2 at 3.02 and 4 at 3.13 Å) and 4 I (2 at 3.23 and 2 at 3.46 Å) [2 more I at 4.14 Å]", "Zn2": "2 N at 1.92 and 1.93 Å (153° apart), 3 I (1 at 2.95 and 2 at 3.23 Å) and 4 Zn (2 at 3.02 and 2 at 3.13 Å) [distorted ZnN₂I₃ trigonal bipyramid; 1 more I at 3.71 Å]", "N": "4 Zn (2 at 1.89, 1 at 1.92 and 1 at 1.93 Å)", "I": "7 Zn (1 at 2.95, 4 at 3.23 and 2 at 3.46 Å)"}, "lowest_mixture_of_other_formulas": [{"formula": "Zn3N2", "space_group": "Ia-3", "share_of_atoms": 0.625, "formation_energy_eV_per_atom": -0.029, "structure_is_from": "the Materials Project"}, {"formula": "ZnI2", "space_group": "I4_1/acd", "share_of_atoms": 0.375, "formation_energy_eV_per_atom": -0.71, "structure_is_from": "the Materials Project"}], "energy_above_that_mixture_meV_per_atom": -57}, "notes_on_the_results": {"notes": ["Through its 2 N and 4 I, Zn1 shares faces with 2 Zn, edges with 4 Zn, and corners with 16 Zn (Zn–I–Zn 99 to 132°). Through its 2 N and 3 I, Zn2 shares edges with 6 Zn, and corners with 12 Zn (Zn–N/I–Zn 100 to 151°).", "Another structure of this formula, one built by analogy with a form of Zn₂NBr, in space group Pna2_1, is level with the crystal, and has nearly the same volume.", "The relaxed crystal is itself among the listed phases, one from the Materials Project, and the Materials Project or the COD lists a sample in its space group.", "No moments survive from a start with parallel spins.", "The band gap is indirect, from a point near k = (0, 0.4, 0) to Γ. The least direct gap lies at Γ. Here k is in the reciprocal axes of the conventional cell."]}, "run_times": {"relaxation_and_ground_state": ["r²SCAN single point, 3 runs (16 atoms): from 9 s (24 k-points) to 21 s (120 k-points) on 4 vCPUs (AMD EPYC), summing to 48 s.", "r²SCAN relaxation (16 atoms, 36 k-points, 6 steps): 29 s on 4 vCPUs (AMD EPYC).", "r²SCAN single point with band energies (16 atoms, 36 k-points, bands at 55 k-points): 9 s on 16 vCPUs (AMD EPYC).", "r²SCAN single point with band energies (16 atoms, 36 k-points, bands at 11 k-points): 16 s on 4 vCPUs (AMD EPYC).", "r²SCAN+SOC single point with band energies, 2 runs (16 atoms, 24 k-points): 15 s (with a search for the band edges over many further k-points) and 16 s (bands at 12 k-points) on 16 vCPUs (AMD EPYC).", "Together these used 17 vCPU-minutes."]}}